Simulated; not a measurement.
{"formula": "HoCoC", "space_group": "P4_2/mmc", "property": "magnetic ground state among collinear orders", "method": {"name": "r²SCAN", "program": "our DFT code", "known_error": "On metals of V to Ni other than oxides and halides in our tests, it told rightly whether a magnet has a net moment or is an antiferromagnet in 82 of 96, made strong magnets' net moments 14% too large on average, and gave moments to 13 of 22 that have no magnetic order. Its competing phases and elements may have used one too. Put on one zero, their energies agreed within 0.13 meV per atom in nine of ten, but about one magnetic run in fifty ended in another state."}, "notes": ["The moments are spins alone, and a site's is that within a sphere whose radius is about 0.4 of its atom's shortest bond.", "Ho is calculated as trivalent, with its 4f electrons held in the core, so their moment and levels are left out. Its PAW file is pslibrary's, regenerated with an added f projector that was set by agreement with VASP.", "r²SCAN can give a metal moments that are too large, or that the real one lacks, and can choose the wrong order."], "caution": "Some of these results are doubtful; see the notes after them.", "structure": {"cell": {"a": 3.619, "c": 6.843}, "sites": [["Ho", "2e", 0, 0, 0.25], ["Co", "2b", 0.5, 0.5, 0], ["C", "2c", 0, 0.5, 0]], "relaxed_in": "r²SCAN", "starting_structure": "a calculated one from the Materials Project"}, "values": {"magnetic_order_without_4f_moments": "antiferromagnetic", "kind_of_order_is_decided_in_this_method": true, "net_moment_without_4f_moments_μB_per_formula_unit": 0.0, "site_moments_without_4f_moments_μB": {"Co": [1.32, -1.32]}, "list_of_orders": [{"order": "the ground state's order (spins opposed in half of the Co–Co pairs at 3.41 Å, all of the bridged Co–Co pairs at 3.61 Å, none of the other Co–Co pairs at 3.61 Å and all of the Co–Co pairs at 6.82 Å)", "energy_meV_per_magnetic_atom": -61}, {"order": "spins opposed in half of the Co–Co pairs at 3.41 Å, all of the bridged Co–Co pairs at 3.61 Å, none of the other Co–Co pairs at 3.61 Å and none of the Co–Co pairs at 6.82 Å", "energy_meV_per_magnetic_atom": -58}, {"order": "spins opposed in all of the Co–Co pairs at 3.41 Å, all of the bridged Co–Co pairs at 3.61 Å, all of the other Co–Co pairs at 3.61 Å and none of the Co–Co pairs at 6.82 Å", "energy_meV_per_magnetic_atom": -48}, {"order": "parallel spins", "energy_meV_per_magnetic_atom": 0}]}, "ground_state": {"method": "r²SCAN", "program": "our DFT code", "energy_above_hull_meV_per_atom": 0}, "notes_on_the_results": {"notes": ["By their coarse meshes of k-points, the list's energies can be several meV off.", "Spins are opposed in half of the Co–Co pairs at 3.42 Å and in half at 3.62 Å.", "This is the lowest state found from 12 collinear starts. The list's distances and energies, per Co, are from rougher runs with fewer k-points, on the structure relaxed from parallel spins. With the two compared states relaxed and with the full k-points, this state lies 63 meV per Co below parallel spins. The list leaves out further states, from −38 up."]}}